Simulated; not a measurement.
{"series": "A vacancy of O (4-fold in the interior), in a stack of monoclinic HfO₂(010) between TiN(001) electrodes with 7.5 more O per nm², by its depth", "what_changes": "its depth", "about": "These values are gathered from the members' own records, and the series may have further members that aren't given here. A pair of members is compared in the methods that have both. The methods disagree on it if two put it in opposite orders, each by more than any stated margin, and it's otherwise too close to tell if one is within that margin. Signs are counted likewise. A percentage is null where the mean size is within the margin. Agreement between methods doesn't show that they're right.", "quantities": [{"quantity": "the formation energy at the electrode's Fermi level, with atoms from their elements, in eV", "methods_and_checks": ["Plane-wave PAW DFT, with waves that fade out about a cutoff of 510 eV and end at 561, a shifted 2×2×1 k-mesh and 0.2 eV of Gaussian smearing, extrapolated to none. The meta-GGA r²SCAN relaxed all the atoms, and so did the screened hybrid HSE06 for a defect that was put over 3.5 Å into the oxide. The other values, with the meta-GGA LAK's and the GGA PBEsol's, are single points on r²SCAN's structures. Each functional's last run had a search for lower electronic states, and a free spin unless a note says otherwise. A hybrid gives the oxide the widest gap of these, and is the least suited to the metal. Against 10 measured barriers for electrons, in stacks with stoichiometric interfaces, HSE06 was 1.34 eV off on average (42% of their size), mostly too low. That failed our check, as it did no better between like cases than predicting no change. Against 8 measured barriers for electrons, in stacks with oxidised interfaces, HSE06 was 0.80 eV off on average (25% of their size), mostly too low. That failed our check, as it did no better between like cases than predicting no change. A defect's shift of the barrier had the measured sign in 9 of 9 cases in HSE06, as a median over sites, though 7 of those medians were under 0.1 eV. No formation energy or size of a shift was checked. The cell is neutral, so any charge on the defect comes from the electrodes, whose Fermi level sets it. Every value is for this cell's 9.4 × 10¹³ defects per cm², with no correction to a lone defect. Inside the oxide that density favours smaller charges, lowers a positive defect's levels and raises a negative one's. No value has vibrations or temperature."], "members": [{"member": "1.6 Å from the electrode's outer plane at interface 1, where O289 had one Hf and one Ti", "note": "It's only metastable here: a relaxation in which the vacancy hopped or its surroundings rebonded gave a lower formation energy, of about 2.68 eV in r²SCAN.", "HSE06": 3.74, "LAK": 3.95, "r²SCAN": 3.84, "PBEsol": 3.34}, {"member": "4.6 Å from the electrode's outer plane at interface 1, in the monoclinic HfO₂, where O143 had four Hf", "note": "Its charge state is +1 in HSE06, LAK and r²SCAN. It's only metastable here: a relaxation in which the vacancy hopped or its surroundings rebonded gave a lower formation energy, of about 1.10 eV in HSE06 and about 1.59 eV in r²SCAN.", "HSE06": 6.02, "LAK": 6.12, "r²SCAN": 6.09}, {"member": "7.1 Å from the electrode's outer plane at interface 1, in the monoclinic HfO₂, where O168 had four Hf", "note": "Its charge state is +2 in HSE06 and +1 in LAK and r²SCAN. It's only metastable here: a relaxation in which the vacancy hopped or its surroundings rebonded gave a lower formation energy, of about 5.27 eV in r²SCAN. In HSE06 charge +1 is only 0.03 eV higher. By a continuum model that is good to about a factor of two, with a charge of +2 its periodic copies raise the formation energy by roughly 0.2 eV, against a lone defect's between the same electrodes.", "HSE06": 5.97, "LAK": 6.28, "r²SCAN": 6.22}, {"member": "9.6 Å from the electrode's outer plane at interface 1, in the monoclinic HfO₂, where O190 had four Hf", "note": "Its charge state is +1 in HSE06, LAK and r²SCAN. In HSE06 charge +2 is only 0.21 eV higher, and may well be the lower for a lone defect. In HSE06 charge 0 is only 0.04 eV higher. In r²SCAN charge +2 is only 0.19 eV higher, and may well be the lower for a lone defect.", "HSE06": 6.4, "LAK": 6.58, "r²SCAN": 6.53}, {"member": "9.7 Å from the electrode's outer plane at interface 2, in the monoclinic HfO₂, where O215 had four Hf", "note": "Its charge state is +1 in HSE06, LAK and r²SCAN. In HSE06 charge +2 is only 0.24 eV higher, and may well be the lower for a lone defect. In HSE06 charge 0 is only 0.04 eV higher. In r²SCAN charge +2 is only 0.24 eV higher, and may well be the lower for a lone defect.", "HSE06": 6.38, "LAK": 6.57, "r²SCAN": 6.52}, {"member": "7.0 Å from the electrode's outer plane at interface 2, in the monoclinic HfO₂, where O241 had four Hf", "note": "Its charge state is 0 in HSE06 and LAK. It's only metastable here: a relaxation in which the vacancy hopped or its surroundings rebonded gave a lower formation energy, of about 2.63 eV in HSE06 and about 2.93 eV in r²SCAN.", "HSE06": 6.45, "LAK": 6.66, "r²SCAN": 6.74}, {"member": "4.5 Å from the electrode's outer plane at interface 2, in the monoclinic HfO₂, where O264 had four Hf", "note": "In HSE06 the bonding also changed over 5 Å from the defect (N5–Ti8 and N11–Ti15), which is particular to this model, and the bands' shifts include that dipole.", "HSE06": 4.87, "LAK": 5.28, "r²SCAN": 5.1}, {"member": "2.1 Å from the electrode's outer plane at interface 2, where O285 had two Hf and one Ti", "note": "In r²SCAN the bonding also changed over 5 Å from the defect (Hf136–O289, Hf276–O288 and Ti110–O294), which is particular to this model, and the bands' shifts include that dipole.", "HSE06": 2.59, "LAK": 2.87, "r²SCAN": 2.83, "PBEsol": 2.42}], "agreement": {"margin": 0.05, "all methods": {"on_each_member's_sign": {"agree": 8, "disagree": 0}, "on_each_pair's_order": {"agree": 25, "disagree": 0, "too_close_to_tell": 3}}, "LAK against HSE06": {"on_each_member's_sign": {"agree": 8, "disagree": 0}, "on_each_pair's_order": {"agree": 25, "disagree": 0, "too_close_to_tell": 3}, "mean_difference": 0.236, "mean_absolute_difference_as_percent_of_the_mean_size": 4.5, "mean_absolute_difference_in_changes_between_members_as_percent_of_their_mean_size": 6.9}, "r²SCAN against HSE06": {"on_each_member's_sign": {"agree": 8, "disagree": 0}, "on_each_pair's_order": {"agree": 25, "disagree": 0, "too_close_to_tell": 3}, "mean_difference": 0.181, "mean_absolute_difference_as_percent_of_the_mean_size": 3.4, "mean_absolute_difference_in_changes_between_members_as_percent_of_their_mean_size": 6.0}, "PBEsol against HSE06": {"on_each_member's_sign": {"agree": 2, "disagree": 0}, "on_each_pair's_order": {"agree": 1, "disagree": 0}, "mean_difference": -0.285, "mean_absolute_difference_as_percent_of_the_mean_size": 9.0, "mean_absolute_difference_in_changes_between_members_as_percent_of_their_mean_size": 20.0}}}, {"quantity": "the shift of the electron barrier at the nearer interface, in eV", "methods_and_checks": ["Plane-wave PAW DFT, with waves that fade out about a cutoff of 510 eV and end at 561, a shifted 2×2×1 k-mesh and 0.2 eV of Gaussian smearing, extrapolated to none. The meta-GGA r²SCAN relaxed all the atoms, and so did the screened hybrid HSE06 for a defect that was put over 3.5 Å into the oxide. The other values, with the meta-GGA LAK's and the GGA PBEsol's, are single points on r²SCAN's structures. Each functional's last run had a search for lower electronic states, and a free spin unless a note says otherwise. A hybrid gives the oxide the widest gap of these, and is the least suited to the metal. Against 10 measured barriers for electrons, in stacks with stoichiometric interfaces, HSE06 was 1.34 eV off on average (42% of their size), mostly too low. That failed our check, as it did no better between like cases than predicting no change. Against 8 measured barriers for electrons, in stacks with oxidised interfaces, HSE06 was 0.80 eV off on average (25% of their size), mostly too low. That failed our check, as it did no better between like cases than predicting no change. A defect's shift of the barrier had the measured sign in 9 of 9 cases in HSE06, as a median over sites, though 7 of those medians were under 0.1 eV. No formation energy or size of a shift was checked. The cell is neutral, so any charge on the defect comes from the electrodes, whose Fermi level sets it. Every value is for this cell's 9.4 × 10¹³ defects per cm², with no correction to a lone defect. Inside the oxide that density favours smaller charges, lowers a positive defect's levels and raises a negative one's. No value has vibrations or temperature."], "members": [{"member": "1.6 Å from the electrode's outer plane at interface 1, where O289 had one Hf and one Ti", "note": "It's only metastable here: a relaxation in which the vacancy hopped or its surroundings rebonded gave a lower formation energy, of about 2.68 eV in r²SCAN.", "HSE06": -0.22, "LAK": -0.22, "r²SCAN": -0.21, "PBEsol": -0.19}, {"member": "4.5 Å from the electrode's outer plane at interface 2, in the monoclinic HfO₂, where O264 had four Hf", "note": "In HSE06 the bonding also changed over 5 Å from the defect (N5–Ti8 and N11–Ti15), which is particular to this model, and the bands' shifts include that dipole.", "HSE06": -0.58, "LAK": -0.62, "r²SCAN": -0.6}, {"member": "2.1 Å from the electrode's outer plane at interface 2, where O285 had two Hf and one Ti", "note": "In r²SCAN the bonding also changed over 5 Å from the defect (Hf136–O289, Hf276–O288 and Ti110–O294), which is particular to this model, and the bands' shifts include that dipole.", "HSE06": -0.11, "LAK": -0.11, "r²SCAN": -0.11, "PBEsol": -0.1}], "agreement": {"margin": 0.02, "all methods": {"on_each_member's_sign": {"agree": 3, "disagree": 0}, "on_each_pair's_order": {"agree": 3, "disagree": 0}}, "LAK against HSE06": {"on_each_member's_sign": {"agree": 3, "disagree": 0}, "on_each_pair's_order": {"agree": 3, "disagree": 0}, "mean_difference": -0.0133, "mean_absolute_difference_as_percent_of_the_mean_size": 4.4, "mean_absolute_difference_in_changes_between_members_as_percent_of_their_mean_size": 8.5}, "r²SCAN against HSE06": {"on_each_member's_sign": {"agree": 3, "disagree": 0}, "on_each_pair's_order": {"agree": 3, "disagree": 0}, "mean_difference": -0.00333, "mean_absolute_difference_as_percent_of_the_mean_size": 3.3, "mean_absolute_difference_in_changes_between_members_as_percent_of_their_mean_size": 6.4}, "PBEsol against HSE06": {"on_each_member's_sign": {"agree": 2, "disagree": 0}, "on_each_pair's_order": {"agree": 1, "disagree": 0}, "mean_difference": 0.02, "mean_absolute_difference_as_percent_of_the_mean_size": 12.1, "mean_absolute_difference_in_changes_between_members_as_percent_of_their_mean_size": 18.2}}}]}